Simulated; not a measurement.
{"formula": "HgZnS2", "space_group": "Pmc2_1", "property": "dielectric response", "method": {"name": "r²SCAN perturbation theory, at 0 K", "program": "dft", "known_error": "In our tests against measurements, in r²SCAN, electronic permittivities of main-group and closed-shell compounds were typically 4% too high (65 crystals), and static ones under 20 were 4% off (85, mostly measured at room temperature)."}, "notes": ["In our tests on crystals that have gaps under 1.5 eV and no Pb or Bi, the electronic permittivity was up to 40% off.", "The indices and the reflectance, at normal incidence, hold well below the gap and above the vibrations, and the polarisability is by Clausius and Mossotti's relation. A single permittivity is a mean over directions, and the single index and the reflectance follow from the mean electronic permittivity. The principal indices are listed lowest first, and the birefringence is their spread.", "Tensors have x along a and y in the plane of a and b, and a Born tensor is that of the atom at its site's listed position, with a row for each direction of the field. An element's sites are numbered in the structure's order.", "The listed frequencies are harmonic, at Γ and transverse, with each degenerate set given once. Stability away from Γ wasn't calculated.", "The static permittivity is for a cell that keeps its shape, so it leaves out any part from a piezoelectric strain.", "The values leave out spin–orbit coupling."], "caution": "Some of these results are doubtful; see the notes after them.", "values": {"static_permittivity": 13.4, "electronic_permittivity": 6.86, "ionic_permittivity": 6.56, "refractive_index": 2.62, "principal_refractive_indices": [2.59, 2.623, 2.642], "birefringence": 0.052, "reflectance_below_the_gap": 0.2, "electronic_polarisability_Å3_per_formula_unit": 14.2, "static_permittivity_tensor": [[14.3, 0, 0], [0, 11.8, 0], [0, 0, 14.1]], "electronic_permittivity_tensor": [[6.71, 0, 0], [0, 6.88, 0], [0, 0, 6.98]], "born_charges_e": [{"site": "Hg", "mean": 2.55, "tensor": [[2.51, 0, 0], [0, 2.48, -0.12], [0, 0.18, 2.65]]}, {"site": "Zn", "mean": 2.08, "tensor": [[2.03, 0, 0], [0, 2.07, -0.15], [0, 0.19, 2.15]]}, {"site": "S1", "mean": -2.26, "tensor": [[-2.18, 0, 0], [0, -2.26, -0.03], [0, 0.02, -2.35]]}, {"site": "S2", "mean": -2.37, "tensor": [[-2.36, 0, 0], [0, -2.29, -0.02], [0, -0.08, -2.45]]}], "infrared_active_frequencies_cm-1": [32, 44, 53, 70, 116, 149, 161, 207, 223, 236, 248, 264, 280, 290, 299, 323, 323], "permittivity_that_each_adds": [0.3, 0.92, 0.01, 0.53, 0.38, 0.03, 0.04, 1.46, 1.38, 1.14, 0.09, 0.03, 0.14, 0.02, 0.04, 0.05, 0.01], "other_optical_frequencies_cm-1": [25, 62, 212, 266], "highest_polar_longitudinal_frequency_cm-1": 332}, "structure": {"cell": {"a": 3.951, "b": 6.954, "c": 6.565}, "sites": [["Hg", "2a", 0, 0.1729, 0], ["Zn", "2b", 0.5, 0.3378, 0.4914], ["S", "2a", 0, 0.1808, 0.3885], ["S", "2b", 0.5, 0.3565, 0.847]], "relaxed_in": "r²SCAN", "starting_structure": "a calculated one from the Alexandria database"}, "ground_state": {"method": "r²SCAN", "program": "dft", "energy_above_hull_meV_per_atom": 29, "magnetic_order": "none"}, "notes_on_the_results": {"notes": ["The k-mesh may be coarse for the vibrations. It wasn't refined further, since a small error in their forces would change the static permittivity by under 4%.", "The least direct gap is only 0.98 eV in r²SCAN, whose gaps are usually too narrow, so the electronic permittivity and the figures that grow with it may be too large. In our tests r²SCAN's ε∞ was 7% above measurement in GaAs, but 29% in Cu₂O, whose band edge has d states.", "Of the 6.56 that the ions add to the mean permittivity, 1.46 comes from the vibration at 207 cm⁻¹ (kinetic energy 81% S and 14% Zn), 1.38 from that at 223 cm⁻¹ (76% S and 20% Zn) and 1.14 from that at 236 cm⁻¹ (70% S and 28% Zn). The lowest vibration that adds 0.1 or more is at 32 cm⁻¹ (82% Hg), and adds 0.30. The polar vibrations' mean frequency, weighted by what each adds and taken over inverse squares, is 82 cm⁻¹.", "The lowest optical vibration's kinetic energy is 94% Hg, and the highest one's 96% S.", "The remaining notes are on the crystal's structure and ground state.", "Without spin–orbit coupling, a narrow gap in r²SCAN of a compound of Sb, Te, Hg or Tl can be too wide as well as too narrow."]}, "run_times": {"this_property": ["r²SCAN DFPT Γ-point phonons, permittivity and Born charges with their ground state (8 atoms, 128 k-points, 686-point k-mesh for the density and further k-points of its own for the field's response): 4.2 min on 16 vCPUs (Intel Xeon)."]}}